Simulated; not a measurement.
{"material": "amorphous SiO₂/largely crystalline HfO₂ with an oxide layer of 75% Na and 25% In", "family": "dipole layers between amorphous silica and largely crystalline hafnia", "design": {"dopant": "In", "codopant": "Na", "share": 75}, "added_cations_1e14_per_cm2": {"In": 1.81, "Na": 5.44}, "method": "Learned potentials made this structure. NEP89 quenched the two films, and PET-MAD relaxed them, and then, with every mass set to 25 u, melted the middle of the stack at 5000 K, held it at 3200 K for 4.5 ps, cooled it to 1400 K in 9 ps and then to 100 K, and relaxed it. r²SCAN at 500 eV (PAW, Γ point, dipole correction) then relaxed it for up to 12 steps, towards 0.12 eV/Å. Atoms tagged 0 stayed where the potentials put them, and those tagged 2 moved as one body. The undoped stacks' and crystalline oxides' values were calculated beforehand in the DFT code, with the same PAW files. A threshold shift is the vacuum step of a blank, which is the same stack with a layer of HfO₂, less this stack's.", "check_against_measurements": "This method missed its check: for six elements, differences between mean shifts were 0.32 V off, where 0.25 was allowed and predicting no change gives 0.44. That supports a large change's direction, and not its size. The other quantities are unchecked. No measured shift was compared for In. No measured shift was compared for Na.", "limits": "There is no silicon channel, gate metal or fixed charge, and the layer was put at the interface by hand. The potentials have no explicit long-range electrostatics. PET-MAD's energies favour large dipoles more than r²SCAN's do, so it probably exaggerates differences between layers. The slab's free faces can set its gap. The melt's height is fixed by an assumed volume for each oxide, which the added thickness mostly repeats.", "note": "This is one small glass. Its step scatters from glass to glass by 0.6 to 1.2 V, depending on the layer, so only the mean of many is a prediction. A state's shares are as the DFT code divides it among the atoms, and another division would give other shares.", "zero_of_the_shifts": "The blank only adds HfO₂ to HfO₂, which should shift nothing, yet its vacuum step lies 0.26 ± 0.05 V from that of the stack with no layer, for an unknown cause. So the zero of these shifts is unsure by about that much, and those from the blank were mostly more negative than the measured ones.", "threshold_shift_of_all_cells_V": {"mean": -1.382, "standard_error": 0.087, "cells": 126, "mean_from_the_stack_with_no_layer": -1.115}, "r2SCAN": {"vacuum_step_hafnia_less_silica_eV": 1.948, "slab_gap_eV": 2.267, "highest_filled_state_shares": {"O": 0.96, "Si": 0.0, "Hf": 0.04, "Na": 0.0, "In": 0.0}, "lowest_empty_state_shares": {"O": 0.68, "Si": 0.27, "Hf": 0.0, "Na": 0.03, "In": 0.01}, "threshold_shift_V": -3.625, "largest_force_left_eV_per_angstrom": 0.097, "dopants": {"In": {"effective_coordination_number": 3.86, "oxygen_bond_angstrom": 2.062, "share_of_its_oxygens_on_Si": 0.29, "share_of_its_oxygens_on_Hf": 0.71}, "Na": {"effective_coordination_number": 3.75, "oxygen_bond_angstrom": 2.324, "share_of_its_oxygens_on_Si": 0.43, "share_of_its_oxygens_on_Hf": 0.57}}, "Si_O_Si_bridges": 46, "oxygens_on_one_Si": 4, "O_O_bonds": 0}, "structure_from_the_learned_potentials": {"cell_angstrom": [10.5, 10.5, 28.0], "elements": "O O O O Si O O Si Si Si O O Si O O O O Si Si O O O O O Si Si O Si O O O O O Si Si Si O Si Si Si Si O O O O O O Si O O O O O O O O O O Si Si Si O O Si O O Si O O O Si O O O Hf O O Hf O O O Hf O O Hf O Hf Hf O O O O Hf Hf Hf O O O Hf Hf O O O O O O O Hf Hf Hf Hf O O Hf Hf O O O O Hf O O Hf Hf O Hf O Hf O O O Hf O O O O O O Hf O O O O O O Na Na Na Na Na O O O In O O In Na", "tags": "01001011111001110110111010011010100000000111001001101010000100000110111021211212122221222112111221122222221111111222111112112112121212122222121111111111111111", "positions_angstrom": [[6.782, 2.084, 7.268], [9.106, 8.147, 10.58], [2.41, 1.189, 8.065], [6.141, 0.869, 5.028], [0.9, 6.004, 12.285], [6.708, 7.78, 6.296], [5.161, 7.509, 12.008], [0.268, 1.988, 10.623], [10.414, 4.983, 9.559], [6.136, 8.708, 12.699], [2.954, 3.572, 12.05], [4.824, 8.987, 5.149], [7.979, 6.825, 6.714], [5.109, 2.11, 11.733], [4.449, 6.216, 9.721], [8.958, 5.571, 9.954], [10.348, 5.186, 7.95], [2.6, 0.381, 9.453], [8.374, 7.056, 9.621], [9.706, 1.882, 7.67], [1.651, 1.186, 10.44], [7.421, 1.044, 14.863], [0.154, 3.419, 9.887], [5.014, 4.557, 7.465], [5.348, 0.728, 10.905], [10.426, 5.354, 6.334], [1.465, 5.712, 5.882], [1.616, 3.172, 12.925], [2.142, 9.337, 9.122], [2.702, 5.34, 8.16], [0.932, 5.793, 10.605], [10.083, 3.88, 5.778], [0.375, 2.266, 12.228], [9.359, 0.531, 8.504], [7.016, 2.098, 5.655], [4.957, 0.007, 5.756], [5.346, 5.989, 5.206], [6.513, 0.741, 8.125], [1.21, 9.049, 7.788], [5.143, 7.518, 5.816], [9.977, 2.309, 6.124], [6.846, 6.826, 10.143], [9.907, 9.357, 12.983], [2.068, 2.466, 14.268], [9.336, 6.486, 5.839], [7.905, 10.429, 8.143], [3.972, 0.159, 10.258], [2.366, 6.455, 7.033], [0.948, 1.643, 5.789], [6.075, 10.036, 11.72], [6.23, 1.163, 9.638], [7.331, 5.355, 6.904], [9.983, 6.752, 12.67], [8.602, 1.874, 5.315], [4.141, 3.612, 9.751], [1.222, 7.476, 7.578], [6.362, 3.542, 5.255], [3.753, 7.246, 6.679], [2.174, 0.802, 6.469], [5.541, 6.326, 10.938], [5.979, 4.816, 6.184], [10.334, 9.829, 8.064], [5.356, 10.391, 7.354], [4.13, 4.898, 8.781], [1.809, 9.721, 6.441], [2.721, 5.043, 15.439], [4.418, 3.535, 11.366], [3.577, 0.885, 5.648], [9.574, 1.01, 10.073], [5.393, 4.854, 11.678], [9.214, 8.173, 12.245], [8.545, 7.534, 8.034], [7.553, 5.603, 21.145], [9.308, 6.85, 19.238], [2.302, 6.722, 21.442], [2.134, 7.28, 19.045], [2.266, 6.782, 12.643], [9.304, 1.471, 21.443], [0.398, 9.607, 17.311], [7.551, 8.13, 20.953], [7.92, 9.602, 16.984], [4.052, 4.139, 22.542], [4.043, 2.882, 20.959], [5.802, 8.095, 22.905], [2.301, 1.474, 21.443], [2.406, 7.723, 15.705], [5.804, 6.721, 21.437], [4.051, 9.388, 22.54], [2.304, 5.288, 22.972], [9.336, 1.659, 19.362], [0.901, 4.586, 17.662], [0.549, 8.129, 20.956], [7.461, 2.944, 18.894], [7.251, 2.894, 15.744], [5.867, 6.152, 17.013], [5.805, 5.287, 22.966], [0.55, 2.88, 20.961], [5.783, 1.838, 19.323], [9.317, 5.521, 17.499], [5.803, 1.471, 21.442], [9.303, 2.844, 22.914], [2.299, 8.096, 22.911], [5.802, 0.035, 22.968], [2.303, 0.037, 22.97], [4.051, 0.356, 21.15], [7.551, 2.879, 20.958], [5.617, 8.303, 17.041], [9.368, 0.359, 17.748], [7.387, 8.388, 18.75], [2.132, 6.177, 17.082], [4.037, 1.235, 18.44], [7.794, 6.781, 17.086], [3.294, 9.867, 18.322], [0.552, 9.384, 22.541], [7.553, 9.384, 22.539], [9.303, 0.034, 22.97], [4.011, 6.309, 17.726], [2.179, 1.699, 19.368], [7.773, 1.767, 17.336], [0.601, 2.861, 18.752], [8.738, 4.317, 15.724], [7.553, 0.354, 21.152], [4.305, 8.253, 18.79], [6.308, 10.053, 15.874], [9.301, 8.092, 22.908], [0.289, 8.224, 18.792], [9.164, 4.098, 18.849], [7.554, 4.137, 22.538], [6.586, 4.164, 17.471], [9.301, 5.286, 22.968], [6.004, 6.843, 19.237], [0.553, 4.136, 22.545], [5.475, 6.226, 15.057], [5.801, 2.847, 22.91], [0.149, 1.844, 17.139], [0.553, 0.353, 21.151], [0.554, 5.601, 21.152], [2.301, 2.846, 22.915], [9.304, 6.72, 21.439], [4.044, 8.131, 20.956], [9.161, 9.456, 19.222], [4.051, 5.605, 21.151], [5.854, 9.485, 19.294], [3.216, 2.614, 17.286], [4.974, 0.72, 16.609], [2.406, 10.012, 16.325], [9.048, 0.812, 13.325], [0.492, 3.474, 15.622], [2.667, 7.586, 10.529], [0.182, 8.406, 15.238], [7.62, 7.998, 12.74], [0.812, 4.59, 13.084], [5.609, 3.358, 14.804], [3.723, 3.187, 15.46], [0.191, 6.973, 17.057], [5.626, 9.103, 14.145], [3.585, 6.689, 14.379], [7.656, 5.969, 14.288]]}, "structure_after_r2SCAN": {"cell_angstrom": [10.5, 10.5, 28.0], "elements": "O O O O Si O O Si Si Si O O Si O O O O Si Si O O O O O Si Si O Si O O O O O Si Si Si O Si Si Si Si O O O O O O Si O O O O O O O O O O Si Si Si O O Si O O Si O O O Si O O O Hf O O Hf O O O Hf O O Hf O Hf Hf O O O O Hf Hf Hf O O O Hf Hf O O O O O O O Hf Hf Hf Hf O O Hf Hf O O O O Hf O O Hf Hf O Hf O Hf O O O Hf O O O O O O Hf O O O O O O Na Na Na Na Na O O O In O O In Na", "tags": "01001011111001110110111010011010100000000111001001101010000100000110111021211212122221222112111221122222221111111222111112112112121212122222121111111111111111", "positions_angstrom": [[6.782, 2.084, 7.268], [8.963, 8.254, 10.527], [2.41, 1.189, 8.065], [6.141, 0.869, 5.028], [0.753, 6.159, 12.182], [6.708, 7.78, 6.296], [5.041, 7.657, 11.816], [0.189, 2.022, 10.612], [10.37, 5.014, 9.556], [5.972, 8.821, 12.601], [2.835, 3.619, 12.025], [4.824, 8.987, 5.149], [7.979, 6.825, 6.714], [5.067, 2.194, 11.721], [4.436, 6.259, 9.637], [8.904, 5.588, 9.929], [10.348, 5.186, 7.95], [2.555, 0.406, 9.472], [8.325, 7.077, 9.621], [9.706, 1.882, 7.67], [1.551, 1.188, 10.413], [6.888, 1.331, 14.627], [0.125, 3.45, 9.855], [5.014, 4.557, 7.465], [5.308, 0.833, 10.885], [10.426, 5.354, 6.334], [1.465, 5.712, 5.882], [1.45, 3.292, 12.877], [2.142, 9.353, 9.111], [2.702, 5.34, 8.16], [0.859, 5.914, 10.509], [10.083, 3.88, 5.778], [0.248, 2.327, 12.189], [9.359, 0.531, 8.504], [7.016, 2.098, 5.655], [4.957, 0.007, 5.756], [5.346, 5.989, 5.206], [6.513, 0.741, 8.125], [1.21, 9.049, 7.788], [5.143, 7.518, 5.816], [9.977, 2.309, 6.124], [6.797, 6.83, 10.089], [9.635, 9.564, 12.893], [1.778, 2.619, 14.258], [9.336, 6.486, 5.839], [7.905, 10.429, 8.143], [3.923, 0.236, 10.274], [2.366, 6.455, 7.033], [0.948, 1.643, 5.789], [6.082, 10.13, 11.614], [6.17, 1.24, 9.59], [7.331, 5.355, 6.904], [9.854, 6.924, 12.564], [8.602, 1.874, 5.315], [4.1, 3.651, 9.783], [1.222, 7.476, 7.578], [6.362, 3.542, 5.255], [3.753, 7.246, 6.679], [2.174, 0.802, 6.469], [5.478, 6.391, 10.89], [5.979, 4.816, 6.184], [10.334, 9.829, 8.064], [5.356, 10.391, 7.354], [4.13, 4.898, 8.781], [1.809, 9.721, 6.441], [2.198, 5.305, 15.285], [4.335, 3.615, 11.43], [3.577, 0.885, 5.648], [9.503, 1.045, 10.05], [5.302, 4.952, 11.663], [9.032, 8.313, 12.191], [8.545, 7.534, 8.034], [6.906, 5.939, 20.877], [8.69, 7.199, 18.971], [1.654, 7.058, 21.174], [1.506, 7.596, 18.794], [2.093, 6.956, 12.529], [8.656, 1.807, 21.175], [-0.227, 9.943, 17.027], [6.904, 8.465, 20.685], [7.29, 9.92, 16.75], [3.404, 4.474, 22.274], [3.396, 3.218, 20.69], [5.154, 8.431, 22.636], [1.654, 1.809, 21.175], [1.839, 8.039, 15.534], [5.156, 7.057, 21.168], [3.403, 9.724, 22.271], [1.657, 5.624, 22.703], [8.686, 1.99, 19.081], [0.271, 4.907, 17.46], [-0.099, 8.465, 20.687], [6.832, 3.24, 18.634], [6.732, 3.203, 15.454], [5.303, 6.441, 16.879], [5.157, 5.623, 22.697], [-0.098, 3.215, 20.692], [5.16, 2.162, 19.054], [8.741, 5.848, 17.291], [5.155, 1.807, 21.173], [8.655, 3.18, 22.645], [1.652, 8.431, 22.643], [5.154, 0.371, 22.7], [1.655, 0.373, 22.701], [3.404, 0.692, 20.881], [6.904, 3.215, 20.689], [4.968, 8.646, 16.748], [8.747, 0.687, 17.475], [6.783, 8.737, 18.525], [1.53, 6.461, 16.9], [3.383, 1.58, 18.262], [7.209, 7.099, 16.818], [2.652, 10.201, 18.043], [-0.096, 9.72, 22.272], [6.905, 9.719, 22.27], [8.655, 0.37, 22.702], [3.414, 6.656, 17.485], [1.494, 1.972, 19.096], [7.124, 2.063, 17.064], [-0.063, 3.174, 18.519], [8.219, 4.619, 15.482], [6.905, 0.69, 20.883], [3.661, 8.605, 18.516], [5.673, 10.382, 15.699], [8.654, 8.428, 22.64], [-0.321, 8.571, 18.531], [8.516, 4.423, 18.61], [6.906, 4.473, 22.27], [5.966, 4.454, 17.171], [8.653, 5.622, 22.699], [5.406, 7.179, 18.956], [-0.095, 4.472, 22.276], [5.02, 6.438, 14.89], [5.153, 3.182, 22.641], [-0.487, 2.19, 16.86], [-0.095, 0.688, 20.882], [-0.094, 5.937, 20.883], [1.653, 3.182, 22.647], [8.656, 7.056, 21.17], [3.396, 8.467, 20.687], [8.56, 9.805, 18.966], [3.403, 5.941, 20.882], [5.226, 9.831, 18.996], [2.704, 3.129, 17.254], [4.278, 1.112, 16.309], [1.802, 10.44, 16.041], [8.729, 0.989, 13.388], [0.073, 3.811, 15.414], [2.786, 7.714, 10.584], [-0.287, 8.709, 15.071], [7.442, 8.08, 12.697], [0.629, 4.706, 12.89], [5.103, 3.622, 14.443], [3.359, 3.488, 15.431], [-0.394, 7.291, 16.814], [5.31, 9.275, 13.954], [3.154, 6.994, 14.388], [7.231, 6.414, 14.4]]}, "run_times": ["melt and quench of 2 cells with the learned potential PET-MAD, 64 runs (158 atoms): 2,750 to 7,012 s each on 4 vCPUs (AMD EPYC, Intel Xeon).", "r²SCAN relaxation, 126 runs (158 atoms): 117 to 786 s each on 16 vCPUs (AMD EPYC, Intel Xeon).", "HSE06 single point, 4 runs (158 atoms): 365 to 646 s each on 16 vCPUs (AMD EPYC)."]}